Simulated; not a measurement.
{"formula": "BaCuO2(O2)", "space_group": "P-1", "property": "surface energy and band edges", "of": {"face": "(1 0 0)", "termination": "O, with O at 0.66 Å and O at 0.93 Å beneath it as cut"}, "method": {"name": "r²SCAN on a slab, with HSE06 for the band edges that are marked so", "program": "dft", "known_error": "Magnets with a gap are untested, and on ten faces of other crystals ionisation energies were on average 0.8 eV too low in r²SCAN and 0.4 eV off in HSE06, and up to 1.7 and 1.1 too low."}, "notes": ["The moments are sizes, for each element's outermost atoms, however deep those lie. Each is within a sphere whose radius is about 0.4 of its atom's shortest bond, so a change in that bond at the face changes the value by that alone.", "The cut breaks 10.3 Ba–O (2.58 to 2.88 Å) and 5.1 O–O (1.30 Å) bonds per nm², besides 5.1 Ba–O (3.22 Å) contacts, for the two new faces together.", "The slab's atoms weren't shaken in DFT, so any distortion that orders the orbitals at the face may have been missed. In our tests with a U on six faces whose ions have a choice of orbitals, shaking lowered two surface energies, by 12 and 23%.", "The slab is bare and stoichiometric. A learned potential (PET-OMat) chose its cut and starting positions, from which r²SCAN relaxed it, with its middle held. A reconstruction may have been missed.", "The remaining notes are on the crystal's structure and ground state.", "Where the moments lie on non-metals, the gap in r²SCAN can be far narrower than a hybrid functional's.", "r²SCAN can choose the wrong magnetic order, or give one to a crystal that really has none."], "caution": "Some of these results are doubtful; see the notes after them.", "structure": {"cell": {"a": 4.626, "b": 5.967, "c": 6.835, "alpha": 72.58, "beta": 86.85, "gamma": 85.14}, "sites": [["Ba", "2i", 0.22, 0.0949, 0.2058], ["Cu", "2i", 0.1868, 0.3914, 0.6494], ["O", "2i", 0.0675, 0.6947, 0.5058], ["O", "2i", 0.2622, 0.0988, 0.8063], ["O", "2i", 0.3229, 0.6162, 0.1267], ["O", "2i", 0.4649, 0.518, 0.7711]], "relaxed_in": "r²SCAN", "starting_structure": "a calculated one from the Alexandria database", "slab": {"atoms": 60, "thickness_A": 23.0, "surface_cell": {"a": 5.97, "b": 6.83, "gamma": 72.6}}}, "values": {"surface_energy_J_per_m2": 0.41, "ionisation_energy_eV": 5.09, "electron_affinity_eV": 4.21, "ionisation_energy_hse06_eV": 6.11, "electron_affinity_hse06_eV": 3.53, "gap_at_face_eV": 0.88, "tensile_surface_stress_averaged_over_directions_N_per_m": 0.3, "outer_atoms_move_out_from_slab_middle_A": {"O": -0.28}, "moment_within_spheres_of_topmost_atoms_μB": {"O": 0.32}, "their_moment_within_spheres_in_the_crystal_μB": {"O": 0.25}}, "ground_state": {"method": "r²SCAN", "program": "dft", "energy_above_hull_meV_per_atom": 83, "magnetic_order": "antiferromagnetic"}, "notes_on_the_results": {"notes": ["Those differ slightly, which adds to the error of any difference between the runs, and can by itself fail a check.", "Relaxing forms new O–O bonds of 1.31 Å in place of severed ones.", "It moves O atoms by up to 1.1 Å, so the values are of a face that has rearranged, and may no longer end as it was cut.", "The slab was started in the crystal's magnetic order, and no other was tried, but the spins of some O atoms near a face turned over."]}, "run_times": {"this_property": ["The learned potential PET-OMat, first guess at the structure, which DFT may not use (12 atoms): 9 s on 4 vCPUs (AMD EPYC).", "The learned potential PET-OMat, screening and relaxations of candidate slabs, 3 runs (at most 96 atoms): from 85 s (1 face) to 8.7 min (15 faces) on 16 vCPUs (AMD EPYC), summing to 12 min.", "r²SCAN relaxation in a fixed cell, 5 runs (spin-polarised, cell with vacuum): from 47 s (24 atoms, 20 k-points, 6 steps) to 2.4 min (60 atoms, 16 k-points, 6 steps) on 16 vCPUs (AMD EPYC), summing to 7.5 min.", "r²SCAN single point, 12 runs (spin-polarised): from 18 s (24 atoms, 12 k-points, cell with vacuum) to 2.3 min (60 atoms, 25 k-points, cell with vacuum) on 16 vCPUs (AMD EPYC), summing to 11 min.", "r²SCAN single point with band energies, 4 runs (spin-polarised): from 18 s (12 atoms, 112 k-points, bands at 1 k-point) to 3.6 min (60 atoms, 25 k-points, bands at 29 k-points, cell with vacuum) on 16 vCPUs (AMD EPYC), summing to 8.4 min.", "r²SCAN single point with band energies (12 atoms, 45 k-points, bands at 1 k-point, spin-polarised): 29 s on 4 vCPUs (AMD EPYC).", "HSE06 single point with band energies (12 atoms, 45 k-points, bands at 2 k-points, spin-polarised): 44 s on 16 vCPUs (AMD EPYC).", "HSE06 single point, 3 runs (spin-polarised, cell with vacuum): from 1.9 min (24 atoms, 12 k-points) to 3.5 min (36 atoms, 9 k-points) on 16 vCPUs (AMD EPYC), summing to 8.5 min.", "r²SCAN relaxation in a fixed cell, with its SCF unconverged (36 atoms, 16 k-points, spin-polarised, cell with vacuum): 6.0 min on 16 vCPUs (AMD EPYC).", "r²SCAN relaxation in a fixed cell (36 atoms, 16 k-points, spin-polarised, cell with vacuum, 8 steps): 22 min on 32 vCPUs (AMD EPYC).", "Together these used 26 vCPU-hours.", "These runs were for 3 cuts of its faces together."]}}